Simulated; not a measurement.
{"formula": "TlBiCdTe3", "space_group": "P2_1/m", "property": "electric field gradients and quadrupole couplings", "method": {"name": "r²SCAN+rVV10", "program": "dft", "known_error": "In our tests on 74 crystals, 83 quadrupole couplings of various elements lay typically 10% from the measured ones, and within 25% four times in five, though small ones can be far off."}, "notes": ["The gradients are for atoms at rest. Vzz is the tensor's principal value of largest size. A coupling is the size of eQVzz/h, for the isotope's tabulated quadrupole moment Q (Stone, IAEA, INDC(NDS)-0833, 2021, and for Bi arXiv:2503.19488). A site's number counts its element's sites in the structure's order. The gradients are calculated with harder PAW data than usual, which can change the gradients at elements other than Bi by about a tenth.", "Spin–orbit coupling is left out, which can move the gradients at and beside Tl, Bi and Te. In our tests it moved some heavy elements' by next to nothing, and Bi's in Bi₂Se₃ by over half.", "The remaining notes are on the crystal's structure and ground state.", "The ground state's two gaps alone don't show whether spin–orbit coupling has inverted the bands.", "Without spin–orbit coupling, the gap in r²SCAN+rVV10 of a compound of Pb, Bi or Po can be far wider than the real one, as it is in PbTe and Bi₂Te₃.", "With spin–orbit coupling a gap in r²SCAN+rVV10 is usually too narrow, unless the bands are inverted, so it needn't be nearer the real one than the gap without."], "caution": "Some of these results are doubtful; see the notes after them.", "values": {"sites": {"Tl": {"Vzz_1e21_V_per_m2": 6.81, "asymmetry": 0.09}, "Bi": {"Vzz_1e21_V_per_m2": -5.64, "asymmetry": 0.32, "Vzz_axis": "towards a neighbouring Te", "isotope": "209Bi", "quadrupole_coupling_size_MHz": 57.6, "highest_NQR_line_MHz": 9.51}, "Cd": {"Vzz_1e21_V_per_m2": 2.3, "asymmetry": 0.88}, "Te1": {"Vzz_1e21_V_per_m2": -6.77, "asymmetry": 0.71}, "Te2": {"Vzz_1e21_V_per_m2": 12.1, "asymmetry": 0.17}, "Te3": {"Vzz_1e21_V_per_m2": -6.94, "asymmetry": 0.41}}}, "structure": {"cell": {"a": 9.148, "b": 4.541, "c": 10.222, "beta": 103.21}, "sites": [["Tl", "2e", 0.1963, 0.25, 0.239], ["Bi", "2e", 0.6711, 0.25, 0.1289], ["Cd", "2e", 0.0853, 0.25, 0.6051], ["Te", "2e", 0.0976, 0.25, 0.8835], ["Te", "2e", 0.5586, 0.25, 0.8312], ["Te", "2e", 0.7632, 0.25, 0.4727]], "relaxed_in": "r²SCAN+rVV10", "starting_structure": "a calculated one from the Alexandria database"}, "ground_state": {"method": "r²SCAN+rVV10", "program": "dft", "energy_above_hull_meV_per_atom": 34, "magnetic_order": "none"}, "notes_on_the_results": {"notes": ["By Löwdin's projections, Bi's p orbital along the axis of Vzz holds 0.87 electrons, and the two across it 0.86 each on average. These counts move charge from anions to cations, so they compare only between sites with like neighbours, and to about 0.03 electron. In our tests an imbalance of under 0.2 electron followed the gradient poorly.", "Where the asymmetry is near 1, Vzz's sign and axis say little."]}, "run_times": {"this_property": ["r²SCAN+rVV10 single point with electric field gradients (12 atoms, 96 k-points, 800 eV cutoff): 47 s on 16 vCPUs (Intel Xeon).", "r²SCAN+rVV10 single point (12 atoms, 96 k-points): 20 s on 16 vCPUs (Intel Xeon).", "Together these used 18 vCPU-minutes."]}}